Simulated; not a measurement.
{"formula": "ZrRh4Zn3", "space_group": "R-3m", "property": "orbital make-up of the electronic states", "method": {"name": "r²SCAN, with Löwdin's projections of the states", "program": "our DFT code", "known_error": "In our tests on 61 crystals, our DFT code and VASP agreed within 0.05 eV on a centre and 1 point on a share nine times in ten, but another choice of orbitals often changes a share by 10 to 60% of itself, and typically moves a centre by 0.1 eV, or by 0.3 for an early metal's d and 0.7 for a metal's p."}, "notes": ["Our DFT code projects the states on free atoms' orbitals, made orthogonal by Löwdin's method, and our own script averages over energy, so counts and shares are approximate.", "A shell's centre is the mean energy of the middle 80% of its filled states, over all its element's atoms, and its marks are the means around their 10% and 90% points. Its count includes its share of the bonds, so a formally empty shell has one too.", "In our tests against measurement (in arXiv:1505.05245 and arXiv:2007.11150), r²SCAN put the d states of Zn and Cd 1.6 to 3.2 eV too high.", "Energies are from the Fermi level, and states are counted down to −12 eV, or −17 for Zr 4d and Zn 3d. A shell may have gaps between its marks, so its centre is a mean and needn't be a level. Weight in a distant band can pull a mark far out, and the centre too.", "Densities of states are of both spins, and are converged to about 5%, except beside narrow peaks and in dips. Those at the Fermi level are averaged over about 0.1 eV, so beside a steep edge they take in its tail.", "The rest of the states lies in shells that aren't named, such as most elements' outer s, or in no orbital, as between the atoms. Most metals' empty p shells aren't projected on, so their neighbours' counts and shares take in part of that weight."], "structure": {"cell": {"a": 4.337, "c": 21.101}, "sites": [["Zr", "3a", 0, 0, 0], ["Rh", "6c", 0, 0, 0.1271], ["Rh", "6c", 0, 0, 0.3783], ["Zn", "3b", 0, 0, 0.5], ["Zn", "6c", 0, 0, 0.2492]], "relaxed_in": "r²SCAN", "starting_structure": "a calculated one from the Alexandria database"}, "values": {"filled_shells": {"Zr 4d": {"electrons_per_atom": 3.0, "centre_eV": -3.15, "lower_mark_eV": -5.7, "upper_mark_eV": -1.3}, "Rh 4d": {"electrons_per_atom": 8.6, "centre_eV": -2.34, "lower_mark_eV": -4.6, "upper_mark_eV": -0.8}, "Zn 3d": {"electrons_per_atom": 10.0, "centre_eV": -6.92, "lower_mark_eV": -7.2, "upper_mark_eV": -6.2}}, "states_at_the_fermi_level_per_eV_per_atom": 0.43, "mean_states_per_eV_per_atom_in_ranges_from_the_fermi_level": {"−1.5 to 0 eV": 0.92, "−0.3 to 0 eV": 0.44, "0 to 0.3 eV": 0.36, "0 to 1.5 eV": 0.33}, "shares_at_the_fermi_level_percent": {"Rh 4d": 64, "Zr 4d": 8, "Zn 3d": 1, "the rest": 27}, "states_at_the_fermi_level_per_eV_per_atom_of_its_element": {"Zr 4d": 0.27, "Rh 4d": 0.54, "Zn 3d": 0.014}}, "ground_state": {"method": "r²SCAN", "program": "our DFT code", "energy_above_hull_meV_per_atom": 20, "magnetic_order": "none"}, "repeats": [{"of": "the analysis of the shells", "report": ["Our own script projected VASP's r²SCAN states of our DFT code's structure on free atoms' orbitals, made orthogonal by Löwdin's method, so counts and shares are approximate.", "Filled states per atom, of the shells that this analysis covers, with their centre, and in brackets their mean energies around the 10% and the 90% mark: Zr 4d, 3.0 electrons at −3.15 eV (−5.66 to −1.26); Rh 4d, 8.6 electrons at −2.34 eV (−4.53 to −0.83); Zn 3d, 10.0 electrons at −6.93 eV (−7.19 to −6.20).", "Energies are from the Fermi level, and states are counted down to −12 eV, or −17 for Zr 4d and Zn 3d. A shell may have gaps between its marks, and a little weight in a distant band can pull either one far out."]}, {"of": "the analysis of the Fermi level", "report": ["Our own script projected VASP's r²SCAN states of our DFT code's structure on free atoms' orbitals, made orthogonal by Löwdin's method, so counts and shares are approximate.", "States at the Fermi level, per eV and per atom of each element: Zr 4d 0.267, Rh 4d 0.539 and Zn 3d 0.013. So the states there are 8% Zr 4d, 64% Rh 4d, 1% Zn 3d and 27% in other orbitals.", "All the states, of both spins, per eV and atom: 0.423 at the Fermi level. Below it they average 0.434 over 0.3 eV and 0.922 over 1.5 eV, and above it 0.365 and 0.332.", "Within 1.5 eV of the Fermi level, and averaged over about 0.1 eV, that density is highest (1.67) at the lower end of that range. It is lowest (0.16) at +0.55 eV."]}], "notes_on_the_results": {"notes": ["Within 1.5 eV of the Fermi level the density of states, per eV and atom and averaged over about 0.1 eV, is highest (1.67) at the lower end of that range. Within 1.5 eV of the Fermi level it is lowest (0.16) at +0.55 eV.", "The remaining notes are on the crystal's structure and ground state.", "The crystal lies 20 meV per atom above another structure of this formula, one from OQMD in space group P4/mmm."]}, "run_times": {"this_property": ["Our DFT code, r²SCAN single point with density of states (8 atoms, 10×10×10 k-mesh, 18×18×18 k-mesh for the density of states): 27 s on 16 vCPUs (AMD EPYC)."]}}